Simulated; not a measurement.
{"formula": "AlO(OH)", "space_group": "Cmc2_1", "property": "large polarons", "method": {"name": "r²SCAN+rVV10, by Fröhlich's model and Feynman's solution of it, from the band masses, the Born charges and the vibrations at Γ, with the response to a field in r²SCAN", "program": "dft", "known_error": "In our tests on six simple semiconductors and halides, the electrons' coupling lay within 20% of the value that follows from measurements in five (listed by Devreese, arXiv:cond-mat/0004497) and was half of it in CuCl (whose measured phonon we took from memory), and holes, edges of d or f bands and compounds of Pb, Bi or Po weren't tested."}, "notes": ["Masses are in electron masses, at the polar phonons' energy from each band edge, and α is the Fröhlich coupling. The model leaves out short-range forces, which can trap a carrier whatever its α.", "Here k is in the reciprocal vectors of the cell that is given.", "The remaining notes are on the crystal's structure and ground state.", "A real form can lie above another if it is made at high pressure or temperature. DFT can also misrank two forms, as r²SCAN puts rutile above anatase, and hcp Co above bcc.", "The gap in r²SCAN+rVV10 is typically 20 to 30% too narrow, by our tests."], "values": {"electron_frohlich_coupling": 1.74, "electron_polaron_binding_meV": 193, "electron_polaron_mass_m_e": 0.65, "hole_frohlich_coupling": 3.6, "hole_polaron_binding_meV": 418, "hole_polaron_mass_m_e": 5.3, "mean_longitudinal_polar_phonon_meV": 109}, "structure": {"cell": {"a": 2.86, "b": 11.986, "c": 3.696}, "sites": [["Al", "4a", 0, 0.1811, 0], ["O", "4a", 0, 0.2089, 0.5005], ["O", "4a", 0, 0.4214, 0.496], ["H", "4a", 0, 0.479, 0.6886]], "relaxed_in": "r²SCAN+rVV10", "starting_structure": "a measured one from the Crystallography Open Database"}, "ground_state": {"method": "r²SCAN+rVV10", "program": "dft", "energy_above_hull_meV_per_atom": 14, "magnetic_order": "none"}, "notes_on_the_results": {"notes": ["ε∞ is 2.74 and ε₀ is 7.15, and 1/ε∞ − 1/ε₀, as a mean over directions, is 0.225. The longitudinal polar modes that screen most lie between 70 and 159 meV.", "Electrons, at Γ: the conductivity mass is 0.47, and α uses ⟨√m⟩² = 0.46. Summed over the polar modes, α is 1.74, and with a mean phonon of 109 meV the length √(ħ/2mω) is 8.8 Å. The polaron is bound by 193 meV, and its mass is 0.65.", "Holes, at the zone-boundary point k = (0, 1, 0): the conductivity mass is 1.3, and α uses ⟨√m⟩² = 2.0. Summed over the polar modes, α is 3.60, and with a mean phonon of 110 meV the length √(ħ/2mω) is 4.2 Å. The polaron is bound by 418 meV, and its mass is 5.3. With the band's anisotropy, the coupling adds to the polaron's mass, to first order, as α = 5.41 would in a round band. By direction and band, the masses run from about 0.60 to 130 or more, so one mass stands for them only roughly. So heavy a carrier, with so short a length, may really be a small polaron, which this model doesn't describe. Many carriers would lie further from the edge than the band was followed, so the conductivity mass and the polaron's mass are rough. The band is no ellipsoid, and by a rough estimate its warping could change the polaron's mass by a tenth to a fifth.", "Each band within 0.12 eV of an edge is calculated out to 0.4 Å⁻¹ from it, and interpolated smoothly between the calculated directions. The conductivity mass is from the carriers' mean squared speed in those bands, by Boltzmann's weights. Their kT is set to two fifths of the phonons' energy, so that a parabolic band's current would be carried at that energy.", "For the coupling and the range of masses, a band is taken as a parabola in each direction, which understates α and the polaron's mass where it flattens further out. Where it doesn't reach the phonons' energy, the parabola is fitted where it comes nearest to that, and is rough. In the coupling, a split-off band counts by its Boltzmann factor at 300 K, or is left out if it's over 0.04 eV away and flat in some direction. A polaron's mass is the conductivity mass times the factor that Feynman's whole solution gives for the ellipsoid that best fits its band.", "The remaining notes are on the crystal's structure and ground state.", "The crystal lies 14 meV per atom above another structure of this formula, a measured one (COD 9005758) in space group Pnma."]}, "run_times": {"this_property": ["r²SCAN+rVV10 finite-difference Γ-point phonons with their ground state (8 atoms, 162 k-points): 13 s on 16 vCPUs (AMD EPYC).", "r²SCAN DFPT permittivity and Born charges with their ground state (8 atoms, 162 k-points, further k-points of its own for the field's response): 9 s on 4 vCPUs (AMD EPYC).", "r²SCAN+rVV10 single point with band energies, 2 runs (8 atoms, 162 k-points, bands at 56 k-points): 6 s each on 4 vCPUs (AMD EPYC).", "r²SCAN+rVV10 single point with band energies (8 atoms, 162 k-points, bands at 169 k-points): 25 s on 4 vCPUs (Intel Xeon).", "Together these used 6.5 vCPU-minutes."]}}